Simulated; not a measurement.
{"formula": "NbO2", "space_group": "P2/c", "property": "Seebeck coefficient against doping and temperature", "of": {"carriers": "electrons"}, "method": {"name": "Boltzmann equation at a constant relaxation time, on r²SCAN's bands with spin–orbit coupling", "program": "The DFT code and BoltzTraP2 26.3.1", "known_error": "In our tests on six undoped semimetals at 300 K, it had the wrong sign in four, and missed the measured coefficients by 9 to 177 μV/K. In later tests with the DFT code on ScAs and WSi₂, whose bands overlap by over 1 eV, it had the right signs, and missed their small coefficients by up to 7 μV/K. Our only test on a doped crystal whose bands overlap by over 0.1 eV in r²SCAN was Cu₃SbSe₄, which is really a semiconductor, and there it missed measured coefficients by up to 340 μV/K."}, "notes": ["BoltzTraP2 interpolated the bands from 617 k-points that symmetry leaves distinct, and misses further points near the edges by about 4 meV.", "Each mass is that of one parabolic band with as many electrons and the same conductivity or Seebeck coefficient. Those are of the electrons alone, and count the undoped crystal's own among them.", "The values without an axis are for grains of all orientations side by side. In so low a symmetry the axes are the conductivity's principal ones, which are found anew at each doping and temperature.", "While one sign of carrier conducts, the coefficient depends on how the relaxation time changes with energy, and not on its length. The second set of values has scattering in proportion to the density of states, which in doped crystals missed measurements by more, nearly always falling short, and sometimes had the wrong sign. Among undoped semimetals it had the measured sign in CoSi, NbP, NbAs, TaAs and ScAs, but on r²SCAN's bands not in Fe₂VAl.", "Doping only moves the Fermi level in the static crystal's bands, which is crude at 10²¹ per cm³. Phonon drag and polarons are left out, and whether the crystal can be so doped or so heated isn't calculated."], "caution": "Some of these results are doubtful; see the notes after them.", "values": {"net_doping_per_cm3": [1e+18, 1e+19, 1e+20, 1e+21], "seebeck_coefficient_microvolt_per_K": {"300 K": [8, 8, 7, -15], "600 K": [1, 1, -1, -20], "900 K": [-5, -6, -7, -22]}, "seebeck_coefficient_with_scattering_by_density_of_states_microvolt_per_K": {"300 K": [16, 16, 19, 38], "600 K": [22, 22, 24, 33], "900 K": [21, 21, 22, 27]}, "seebeck_coefficient_by_axis_microvolt_per_K": {"best conducting": {"300 K": [25, 25, 24, 7], "600 K": [35, 35, 34, 13], "900 K": [35, 35, 34, 15]}, "second": {"300 K": [-3, -3, -5, -29], "600 K": [-27, -27, -29, -41], "900 K": [-39, -39, -41, -45]}, "third": {"300 K": [-17, -17, -19, -34], "600 K": [-43, -44, -45, -55], "900 K": [-61, -61, -62, -68]}}, "conductivity_over_relaxation_time_1e18_per_ohm_m_s": {"300 K": [49, 49, 48, 49], "600 K": [54, 54, 54, 55], "900 K": [60, 60, 60, 61]}, "conductivity_over_relaxation_time_by_axis_1e18_per_ohm_m_s": {"best conducting": {"300 K": [75, 75, 73, 64], "600 K": [83, 83, 82, 75], "900 K": [92, 92, 92, 86]}, "second": {"300 K": [38, 38, 38, 42], "600 K": [42, 42, 43, 47], "900 K": [48, 48, 48, 52]}, "third": {"300 K": [33, 34, 34, 41], "600 K": [36, 36, 37, 43], "900 K": [39, 39, 39, 45]}}, "undoped_seebeck_coefficient_microvolt_per_K": {"300 K": 8, "600 K": 1, "900 K": -5}, "undoped_seebeck_coefficient_with_scattering_by_density_of_states_microvolt_per_K": {"300 K": 16, "600 K": 22, "900 K": 21}, "undoped_seebeck_coefficient_by_axis_microvolt_per_K": {"best conducting": {"300 K": 25, "600 K": 35, "900 K": 35}, "second": {"300 K": -3, "600 K": -27, "900 K": -39}, "third": {"300 K": -17, "600 K": -43, "900 K": -61}}, "undoped_conductivity_over_relaxation_time_1e18_per_ohm_m_s": {"300 K": 49, "600 K": 54, "900 K": 60}, "undoped_conductivity_over_relaxation_time_by_axis_1e18_per_ohm_m_s": {"best conducting": {"300 K": 75, "600 K": 83, "900 K": 92}, "second": {"300 K": 38, "600 K": 42, "900 K": 48}, "third": {"300 K": 33, "600 K": 36, "900 K": 39}}, "undoped_carriers_of_each_sign_per_cm3": {"300 K": 8.9e+20, "600 K": 1.1e+21, "900 K": 1.4e+21}, "fermi_level_above_the_conduction_band_bottom_eV": {"300 K": [0.24, 0.24, 0.25, 0.3], "600 K": [0.23, 0.23, 0.24, 0.29], "900 K": [0.22, 0.22, 0.23, 0.27]}, "conductivity_mass_in_electron_masses": {"300 K": [1.2, 1.2, 1.2, 1.4], "600 K": [1.3, 1.3, 1.3, 1.5], "900 K": [1.5, 1.5, 1.5, 1.6]}, "seebeck_mass_in_electron_masses": {"300 K": [1.2, 1.2, 1.3, 2.5], "600 K": [1.8, 1.8, 1.9, 2.5], "900 K": [2.2, 2.2, 2.3, 2.5]}, "highest_power_factor_over_relaxation_time_1e10_W_per_m_K2_s": {"300 K": 1.0, "600 K": 2.2, "900 K": 3.0}, "doping_at_that_power_factor_per_cm3": {"300 K": 1e+21, "600 K": 1e+21, "900 K": 1e+21}, "seebeck_coefficient_at_that_power_factor_microvolt_per_K": {"300 K": -15, "600 K": -20, "900 K": -22}, "overlap_of_these_bands_eV": 0.46}, "structure": {"cell": {"a": 4.836, "b": 5.732, "c": 5.044, "beta": 94.25}, "sites": [["Nb", "2e", 0, 0.1246, 0.25], ["Nb", "2f", 0.5, 0.664, 0.25], ["O", "4g", 0.2493, 0.1414, 0.9255], ["O", "4g", 0.2731, 0.3802, 0.4076]], "relaxed_in": "r²SCAN", "starting_structure": "a calculated one from the Alexandria database"}, "ground_state": {"method": "r²SCAN", "program": "dft", "energy_above_hull_meV_per_atom": 78, "magnetic_order": "none"}, "notes_on_the_results": {"notes": ["The undoped crystal's own electrons and holes change the coefficient by 10 μV/K or more up to 10²¹ per cm³ at 300 K, up to 10²¹ at 600 K and up to 10²¹ at 900 K, and the second set's often at heavier doping and lower temperature too. Those values, of which some even have their sign reversed, hang on the overlap, and on giving electrons and holes the same relaxation time. r²SCAN can close a real gap.", "The bands have an overlap of 0.46 eV, against an overlap of 0.48 eV without spin–orbit coupling. A narrow gap or an overlap can change much with the method, and these results with it.", "Within 0.3 eV of their bottom, the conduction bands have minima at a point near k = (0.07, 0, 0.08) (2 valleys) and at the zone-boundary point k = (0.5, 0.5, −0.5) (one valley, shared by 2 bands, 0.28 eV higher). Here k is in the reciprocal axes of the conventional cell. Valleys with a barrier of under 15 meV between them count as one.", "If the real crystal has a gap, even HSE06 may leave it too narrow or closed, since the structure was relaxed without one, which can move the bonds that set it.", "The undoped values hang on the overlap, and the coefficient above all on the assumption that electrons and holes have the same relaxation time. At 900 K the two sets disagree even in its sign, so the bands alone don't settle it.", "The highest power factor is sought among the dopings of 10¹⁷ to 10²¹ per cm³ that give the coefficient the carriers' own sign, and leave the Fermi level within 0.5 eV of the overlap. At 300, 600 and 900 K it is still rising at one of those limits. At 300, 600 and 900 K its coefficient is under 100 μV/K in size, so the carriers' own conduction of heat would leave a poor thermoelectric.", "The remaining notes are on the crystal's structure and ground state.", "The crystal lies 78 meV per atom above another structure of this formula, one from the Materials Project in space group I4_1/a.", "The ground state's bands, in r²SCAN, touch or overlap only slightly, and that functional can close a real gap."]}, "run_times": {"this_property": ["r²SCAN+SOC single point with band energies, 3 runs (12 atoms, 360 k-points): from 25 s (bands at 264 k-points) to 58 s (bands at 296 k-points) on 16 vCPUs, summing to 2.0 min.", "BoltzTraP2, band interpolation and Boltzmann transport (12 atoms, 8 bands, 617 irreducible k-points): 10 s on 4 vCPUs (AMD EPYC).", "BoltzTraP2, band interpolation and search for valleys (12 atoms, 8 bands, 617 irreducible k-points): 7 s on 4 vCPUs (AMD EPYC).", "Together these used 33 vCPU-minutes."]}}